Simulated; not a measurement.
{"formula": "NiAs2O6", "space_group": "P-31m", "property": "lattice thermal conductivity", "of": {"temperature_K": 300}, "method": {"name": "the phonons' Boltzmann equation with three-phonon, four-phonon and isotope scattering but none by spins, and wave-like tunnelling between branches, on forces from r²SCAN+U", "program": "The DFT code, phono3py 4.13 and FourPhonon 1.3, with our own scripts for the force constants", "known_error": "In our test of r²SCAN near 300 K on 44 crystals that are bonded in three dimensions, it lay typically 13% above single crystals' measured values and 50% above polycrystals', and one in ten was off by a factor of 2. None of those was a metal or a magnet, or held hydrogen."}, "notes": ["The crystal is taken as perfectly ordered, and any mixing of its elements on one kind of site, as in a solid solution, would usually lower the conductivity, and greatly if their masses differ widely.", "The conductivity is a mean over directions, for the perfect lattice as it is at 0 K, whether or not that survives to this temperature.", "The force constants were fitted to the forces in 52 randomly displaced supercells, with Born charges found by perturbation theory with PBEsol+U, on the crystal as relaxed in that, with a U of 6.2 eV on Ni.", "The forces are those of the antiferromagnetic state that was calculated, at 0 K. Heat that the spins carry is left out, and so is their scattering of phonons. That scattering would lower the lattice's part, above all where the spins are disordered. In our test at 300 K, MnF₂, MnO and MnTe, and NiO and Fe₂O₃ with a U, came out at 0.7 to 1.4 times their measured conductivities, but Cr₂O₃ at 3.4 times.", "The strongest bonds set the cubic forces' share, which says little of a loosely held atom.", "The carriers' medians are weighted by the heat that each mode carries, and that of the free path needn't be the product of the other two. These medians follow whichever modes still carry the heat, so more scattering can raise them.", "Branches are counted from the lowest at each wavevector.", "The phonons' mesh has 1,331 wavevectors, and a listed mode's share of the heat is that of all its equivalent wavevectors together. The modes nearest Γ also stand for the longer waves that the mesh misses, so their shares, and those of the lowest frequencies, depend on the mesh.", "Tunnelling between branches is in the conductivity, and is left out of the shares of the heat and of the medians.", "The grains' walls are taken to scatter every phonon. The values by axis within one grain have the bulk crystal's tunnelling.", "The heat capacity and the diffusivity too are the vibrations' alone.", "Wavevectors q are in the reciprocal axes of the conventional cell.", "The remaining notes are on the crystal's structure and ground state.", "In our tests on oxides of divalent Mn or Ni, the gap in r²SCAN with a U was mostly too narrow, by up to 1.8 eV.", "r²SCAN+U can choose the wrong magnetic order, or give one to a crystal that really has none."], "structure": {"cell": {"a": 4.774, "c": 4.449}, "sites": [["Ni", "1a", 0, 0, 0], ["As", "2d", "1/3", "2/3", 0.5], ["O", "6k", 0.3621, 0, 0.2737]], "relaxed_in": "r²SCAN+U (U = 2.4 eV on Ni)", "starting_structure": "a calculated one from the Materials Project"}, "values": {"conductivity_W_per_m_K": 22, "conductivity_by_axis_W_per_m_K": {"a": 26, "b": 26, "c": 15}, "isotopically_pure_conductivity_W_per_m_K": 23, "conductivity_in_100_nm_grains_W_per_m_K": 13, "conductivity_by_axis_within_one_100_nm_grain_W_per_m_K": {"a": 15, "b": 15, "c": 7.9}, "frequency_below_which_heat_is_carried_in_100_nm_grains_cm-1": {"50%": 129, "90%": 350}, "percent_of_heat_by_the_lowest_three_branches_in_100_nm_grains": 71, "lattice_thermal_diffusivity_mm2_per_s": 7.8, "isochoric_heat_capacity_MJ_per_m3_K": 2.88, "heat_carriers": {"median_free_path_nm": 60, "median_speed_km_per_s": 4.0, "median_lifetime_ps": 13, "percent_of_heat_capacity_that_carries_half_the_heat": 1.4}, "frequency_below_which_heat_is_carried_cm-1": {"50%": 104, "90%": 269}, "percent_of_heat_by_frequency_cm-1": {"0 to 50": 14, "50 to 100": 34, "100 to 150": 27, "150 to 200": 9, "200 to 250": 5, "250 to 300": 5, "300 to 350": 2, "350 to 400": 1, "over 400": 4}, "percent_of_heat_by_branch": {"1": 21, "2": 31, "3": 30, "4": 0, "5": 1, "6": 1, "7 to 27": 16}, "modes_that_carry_the_most_heat": [{"branch": 3, "at": "q = (1/11, 0, 0)", "equivalent_wavevectors": 6, "frequency_cm-1": 61, "speed_km_per_s": 8.2, "lifetime_ps": 62, "percent_of_heat": 7.1}, {"branch": 2, "at": "q = (1/11, 0, 1/11)", "equivalent_wavevectors": 12, "frequency_cm-1": 42, "speed_km_per_s": 4.2, "lifetime_ps": 95, "percent_of_heat": 5.0}, {"branch": 3, "at": "q = (1/11, 0, 1/11)", "equivalent_wavevectors": 12, "frequency_cm-1": 70, "speed_km_per_s": 7.4, "lifetime_ps": 28, "percent_of_heat": 4.4}, {"branch": 3, "at": "q = (0, 0, 1/11)", "equivalent_wavevectors": 2, "frequency_cm-1": 42, "speed_km_per_s": 6.1, "lifetime_ps": 120, "percent_of_heat": 2.7}, {"branch": 2, "at": "q = (1/11, 0, 0)", "equivalent_wavevectors": 6, "frequency_cm-1": 33, "speed_km_per_s": 4.5, "lifetime_ps": 71, "percent_of_heat": 2.5}, {"branch": 1, "at": "q = (1/11, 0, 1/11)", "equivalent_wavevectors": 12, "frequency_cm-1": 41, "speed_km_per_s": 4.2, "lifetime_ps": 37, "percent_of_heat": 1.9}, {"branch": 2, "at": "q = (1/11, 0, 2/11)", "equivalent_wavevectors": 12, "frequency_cm-1": 65, "speed_km_per_s": 4.1, "lifetime_ps": 40, "percent_of_heat": 1.6}, {"branch": 3, "at": "q = (1/11, 1/11, 0)", "equivalent_wavevectors": 6, "frequency_cm-1": 105, "speed_km_per_s": 7.9, "lifetime_ps": 19, "percent_of_heat": 1.5}], "heat_capacity_weighted_anharmonic_linewidth_percent_of_frequency": 0.84, "cubic_forces_at_classical_thermal_displacements_percent_of_harmonic": 10, "four_phonon_percent_of_heat_carrying_phonons_scattering": 4, "tunnelling_percent_of_conductivity": 1}, "ground_state": {"method": "r²SCAN+U", "program": "dft", "energy_above_hull_meV_per_atom": 0, "magnetic_order": "antiferromagnetic"}, "notes_on_the_results": {"notes": ["The conductivity would be 4% higher without four-phonon scattering, and 1% higher in the relaxation-time approximation.", "Our own correction for the longest sound waves, which phono3py's mesh samples poorly, gives 11% of the conductivity.", "By the fitted force constants, the lowest optical mode at Γ is 190 cm⁻¹, moving the atoms mostly along c, with 96% of its kinetic energy on As; and the lowest mode of the waves that double the cell, at A, is 99 cm⁻¹, moving the atoms mostly perpendicular to c, with 66% of its kinetic energy on As and 34% on O.", "A separate calculation of its harmonic spectrum, by frozen waves, found no imaginary mode at its own wavevectors."]}, "run_times": {"this_property": ["Drawing of randomly displaced supercells: 2 s on 4 vCPUs (AMD EPYC).", "r²SCAN+U single point, 56 runs (spin-polarised): from 12 s (54 atoms, 6 k-points) to 58 s (90 atoms, 6 k-points) on 16 vCPUs (AMD EPYC), summing to 26 min.", "PBEsol+U single point, 2 runs (18 atoms, spin-polarised): 10 s (75 k-points) and 24 s (320 k-points) on 4 vCPUs (AMD EPYC).", "PBEsol+U relaxation (18 atoms, 75 k-points, spin-polarised, 7 steps): 20 s on 4 vCPUs (AMD EPYC).", "PBEsol+U single point with band energies (18 atoms, 320 k-points, bands at 69 k-points, spin-polarised): 13 s on 16 vCPUs (AMD EPYC).", "PBEsol+U single point with band energies (18 atoms, 320 k-points, bands at 9 k-points, spin-polarised): 26 s on 4 vCPUs (AMD EPYC).", "PBEsol+U DFPT permittivity and Born charges with their ground state (18 atoms, 108 k-points, 144-point k-mesh for the field's response in a reduced basis, spin-polarised): 3.2 min on 16 vCPUs (AMD EPYC).", "phono3py and FourPhonon, phonon Boltzmann transport with three-phonon scattering and randomly sampled four-phonon processes, after a fit of force constants to given forces (9 atoms, 1,331 three-phonon q-points): 4.5 min on 16 vCPUs (AMD EPYC).", "Together these used 9.1 vCPU-hours."]}}